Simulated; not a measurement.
{"formula": "Y3NiZn", "space_group": "Fmmm", "property": "orbital make-up of the electronic states", "method": {"name": "r²SCAN, with Löwdin's projections of the states", "program": "our DFT code", "known_error": "In our tests on 61 crystals, our DFT code and VASP agreed within 0.05 eV on a centre and 1 point on a share nine times in ten, but another choice of orbitals often changes a share by 10 to 60% of itself, and typically moves a centre by 0.1 eV, or by 0.3 for an early metal's d and 0.7 for a metal's p."}, "notes": ["Our DFT code projects the states on free atoms' orbitals, made orthogonal by Löwdin's method, and our own script averages over energy, so counts and shares are approximate.", "A shell's centre is the mean energy of the middle 80% of its filled states, over all its element's atoms, and its marks are the means around their 10% and 90% points. Its count includes its share of the bonds, so a formally empty shell has one too.", "In our tests against measurement (in arXiv:1505.05245 and arXiv:2007.11150), r²SCAN put the d states of Zn and Cd 1.6 to 3.2 eV too high.", "Energies are from the Fermi level, and states are counted down to −12 eV, or −17 for Y 4d and Zn 3d. A shell may have gaps between its marks, so its centre is a mean and needn't be a level. Weight in a distant band can pull a mark far out, and the centre too.", "Densities of states are of both spins, and are converged to about 5%, except beside narrow peaks and in dips. Those at the Fermi level are averaged over about 0.1 eV, so beside a steep edge they take in its tail.", "The rest of the states lies in shells that aren't named, such as most elements' outer s, or in no orbital, as between the atoms. Most metals' empty p shells aren't projected on, so their neighbours' counts and shares take in part of that weight.", "The d shell of Y is wide enough to take in part of the neighbours' states, so its weight in the filled states and at the Fermi level can be too high."], "caution": "The crystal's structure or ground state is in some doubt; see the notes after the results.", "values": {"filled_shells": {"Y 4d": {"electrons_per_atom": 2.3, "centre_eV": -1.6, "lower_mark_eV": -3.7, "upper_mark_eV": -0.3}, "Ni 3d": {"electrons_per_atom": 8.9, "centre_eV": -2.06, "lower_mark_eV": -2.5, "upper_mark_eV": -1.3}, "Zn 3d": {"electrons_per_atom": 9.9, "centre_eV": -7.13, "lower_mark_eV": -7.5, "upper_mark_eV": -6.9}}, "states_at_the_fermi_level_per_eV_per_atom": 0.78, "mean_states_per_eV_per_atom_in_ranges_from_the_fermi_level": {"−1.5 to 0 eV": 0.74, "−0.3 to 0 eV": 0.69, "0 to 0.3 eV": 0.84, "0 to 1.5 eV": 1.08}, "shares_at_the_fermi_level_percent": {"Y 4d": 72, "Ni 3d": 10, "the rest": 17}, "states_at_the_fermi_level_per_eV_per_atom_of_its_element": {"Y 4d": 0.94, "Ni 3d": 0.4, "Zn 3d": 0.017}}, "structure": {"cell": {"a": 6.356, "b": 9.136, "c": 15.987}, "sites": [["Y", "8i", 0, 0, 0.2006], ["Y", "16m", 0, 0.1878, 0.3971], ["Ni", "8f", 0.25, 0.25, 0.25], ["Zn", "8g", 0.19, 0, 0]], "relaxed_in": "r²SCAN", "starting_structure": "a calculated one from the Alexandria database"}, "ground_state": {"method": "r²SCAN", "program": "our DFT code", "energy_above_hull_meV_per_atom": 67, "magnetic_order": "none"}, "notes_on_the_results": {"notes": ["Within 1.5 eV of the Fermi level the density of states, per eV and atom and averaged over about 0.1 eV, is highest (1.34) at +0.95 eV. Within 1.5 eV of the Fermi level it is lowest (0.59) at −1.15 eV.", "The remaining notes are on the crystal's structure and ground state.", "The crystal's relaxation moved far from the starting structure.", "The crystal's relaxation began in space group C2/m with 10 atoms in the primitive cell, and ended within 0.03 Å of the higher symmetry of space group Fmmm."]}, "run_times": {"this_property": ["Our DFT code, r²SCAN single point with density of states (10 atoms, 7×7×7 k-mesh, 13×13×13 k-mesh for the density of states): 1.7 min on 16 vCPUs (Intel Xeon)."]}}